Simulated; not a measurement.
{"formula": "Cs2Pd(N3)4", "space_group": "P2_1/c", "property": "point defect", "of": {"defect": "P on N's site", "site": ["N", "4e", 0.1585, 0.6794, 0.6265]}, "method": {"name": "r²SCAN supercell at one k-point, searched from several starting structures in PBEsol, corrected for its size, and set against HSE06's band edges", "program": "VASP 6.6.1, with our DFT code for the band edges and the permittivity, and pydefect 0.10.1 for the correction", "known_error": "This sort of defect wasn't checked systematically, but donors' levels deeper than 0.1 eV were 0.4 eV from measured ones on average, and anion vacancies' 0.6 eV, and localised holes were up to 0.8 eV too deep; formation energies were 0.5 eV off for Schottky and Frenkel pairs, nearly all in halides, and a like calculation of neutral oxygen vacancies was 0.8 eV off."}, "notes": ["The remaining notes are on the crystal's structure and ground state.", "r²SCAN makes azides too stable beside N₂. So an azide can seem stable though the real one would release energy by giving off N₂.", "The gap in r²SCAN is typically 20 to 30% too narrow, by our tests."], "caution": "Some of these results are doubtful; see the notes after them.", "structure": {"cell": {"a": 7.158, "b": 7.331, "c": 11, "beta": 104.83}, "sites": [["Cs", "4e", 0.2901, 0.161, 0.3184], ["Pd", "2a", 0, 0, 0], ["N", "4e", 0.1336, 0.5731, 0.3649], ["N", "4e", 0.1585, 0.6794, 0.6265], ["N", "4e", 0.1928, 0.6685, 0.0993], ["N", "4e", 0.2343, 0.5198, 0.0825], ["N", "4e", 0.2935, 0.6348, 0.3887], ["N", "4e", 0.4471, 0.6945, 0.4025]], "relaxed_in": "r²SCAN", "starting_structure": "a calculated one from the Open Quantum Materials Database"}, "values": {"host_band_gap_eV": 3.0, "stable_charges": [1, 0], "further_charges_may_be_stable": true, "transition_levels": [{"charges": "+1/0", "above_valence_band_eV": 0.91, "below_conduction_band_eV": 2.09, "kind": "hole localised at the defect"}], "formation_energy_with_fermi_level_at_valence_band_top_eV": {"+1": 1.35, "0": 2.26, "-2": 8.67}, "formation_energy_with_fermi_level_in_mid_gap_eV": 2.26, "growth_for_these_energies": {"chemical_potentials_from_elements_at_0_K_eV": {"P": -2.32, "N": 0.0}, "in_equilibrium_with": ["the phases into which the crystal would decompose, in its place", "elemental Pd", "solid Pd₆P from the Materials Project"]}, "unpaired_electrons": {"+1": 1, "0": 0}}, "ground_state": {"method": "r²SCAN", "program": "our DFT code", "energy_above_hull_meV_per_atom": 285, "magnetic_order": "none"}, "notes_on_the_results": {"notes": ["Charges from +2 to −2 were calculated, in a supercell of 60 atoms whose images lie 10.2 Å apart. There, at one mean-value k-point, away from Γ, VASP relaxed 16 defect structures with PBEsol, and then, with r²SCAN, the best at each charge that the defect held. A relaxation stops, often at its first step in the second functional, once it is predicted to gain under 4 meV more in the first or 8 meV in the second, and that gain is counted. One that runs out of steps may have up to 50 meV left. The size correction (after Kumagai and Oba) uses a static permittivity of 4.9 to 9.6 by axis. Of three sites it is on the one that is lowest at a charge of 0, by 0.22 and 0.81 eV in PBEsol. Its other charges were started only there, and on another site its levels may differ. Of the six sites that N has, only three were calculated.", "Aligned by the mean electrostatic potential, HSE06's valence-band top lies 0.60 eV below r²SCAN's, and its conduction-band bottom 0.50 eV above r²SCAN's, whose gap is 1.91 eV with the supercell's settings. Unless it is said below, a deep level stays put while those edges move, so its depth changes by that edge's shift.", "At the level (+1/0) the hole is localised on and around one P (one with 1 N and 1 Pd neighbours). Its energy is taken from the orbital that it empties, in the distorted cell with that orbital filled, since r²SCAN would spread it out, and moves with the valence-band top from r²SCAN to HSE06. In our tests holes that spread this far over their neighbours came out 0.2 to 0.3 eV too deep in a cell of the usual size. It isn't clear whether one of its orbitals shifts with a band edge from r²SCAN to HSE06, which leaves its acceptor level (between 2.57 and 3.00 eV above the valence-band top) unsettled.", "At a charge of 0, it has 1 N at 1.62 Å, where N had 1 N at 1.20 Å. At a charge of +1 the defect has the localised hole. 28% of its orbital is on one P, with 28% on one Pd and 23% on one N nearby. The P's bond to N, of 1.62 Å, lengthens by 0.03 Å, and its bond to Pd, of 2.25 Å, shortens by 0.05 Å.", "By these energies the crystal can't form from N₂ at 1000 K and 1 bar (−1.03 eV for N), so, of the growths that its competing phases allow, the one that needs the least of that gas is taken, whether or not it is the best. These energies put the crystal 278 meV per atom above its competing phases of other formulas, so it is taken as level with them, which narrows the chemical potentials' range or fixes them.", "The following capture's numbers are only for information, and aren't settled, since the carrier is loosely trapped, and in GaN such a one's emission came out 0.8 eV too low. At a charge of +1 the defect can capture an electron from the conduction-band bottom, which frees 2.09 eV. The atoms then move, by 4.6 amu^½ Å in mass-weighted distance, and give 0.55 eV to phonons, so the emission peaks at 1.54 eV. Of that relaxation, 0.33 eV is the correction for the cell's size, mostly for the ions' polarisation beyond it. The motion and its forces are only those within the cell. By the forces that set off that motion, the phonons' mean energy is 83 meV, and so the Huang–Rhys factor is 6.7. That makes the band 0.50 eV wide at half its height in the cold, and 0.53 eV at 300 K. The two states' parabolas cross 1.1 eV up, which is the classical barrier to capture without light. Any error in HSE06's gap passes into these energies.", "By this method a hole also traps itself in the perfect crystal, by 0.52 eV, so no more than the rest of its depth binds it to the defect.", "These numbers aren't settled, and are only for information. With the Fermi level at the valence-band top, the formation energy came out at 5.33 eV at a charge of −1.", "No growth is in equilibrium with so unstable a crystal. Its own atoms' chemical potentials are on average 0.28 eV higher than those that are used, and one element's may be many times that, which would shift the formation energies, but not the levels.", "At a charge of −2, where it isn't stable, the last carriers may be the band's own, which only so small a cell holds near the defect. An electron that might trap itself beside it wasn't sought. Only the nearest neighbours are listed, so longer bonds may be left out. In such a compound of Pd, HSE06's gap may be too wide as well as too narrow, and the levels' depths err with it. The edges' error also passes into the formation energies of charged states, and of those with a shallow or localised carrier."]}, "run_times": {"this_property": ["Our DFT code, r²SCAN single point (30 atoms, 24 k-points): 10 s on 4 vCPUs (AMD EPYC).", "Our DFT code, HSE06 single point with band energies (30 atoms, 24 k-points, bands at 2 k-points): 3.3 min on 32 vCPUs (Intel Xeon).", "Our DFT code, r²SCAN single point with band energies (30 atoms, 36 k-points, bands at 4 k-points): 7 s on 16 vCPUs (Intel Xeon).", "Our DFT code, r²SCAN DFPT Γ-point phonons, permittivity and Born charges with their ground state (30 atoms, 24 k-points, further k-points of its own for the field's response): 2.8 min on 16 vCPUs (Intel Xeon).", "pydefect, finite-size charge corrections, 30 runs: 2 to 8 s each on 4 vCPUs, summing to 1.9 min.", "Its runs, timed or not, include those on the perfect crystal, and any on an element, but not those behind its hull of competing phases."]}}